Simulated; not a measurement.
{"fragment": "CHC(O)NC", "formula": "C3HNO", "face": "Ru(10-15)", "about": "Part of a network of reactions for the thermal atomic layer deposition of Ru on itself. The slab was cut from the crystal at rev-vdW-DF2's lattice (a = 2.711, c = 4.276 Å), and is 7.2 Å thick, with its lowest 50% of atoms held. It has narrow (0001) terraces, between steps of both close-packed sorts. In rev-vdW-DF2's tests of this slab with Cl, CO and an adatom, a finer k-mesh than the energies' moved an energy of adsorption by up to 0.01 eV (0.6%), a wider cell (where the site was the same) by 0.01 eV (0.6%), and more held layers by 0.13 eV (7.0%), where the percentages are of those energies' mean size.", "method": "Plane-wave PAW DFT. rev-vdW-DF2 made the structures and vibrations, from starts that learned potentials proposed, and r²SCAN+rVV10, optB88-vdW and RPBE are single points on those structures. optB88-vdW is close kin to rev-vdW-DF2, so their agreement shows little, and RPBE has no dispersion, so it binds large fragments too weakly. A star marks what is adsorbed. Each fragment is alone in its cell on a clean face, where a film that grows is crowded and rough. Energies are electronic, with no zero-point energy unless they say so. The slab is Ru80, with its lowest 40 atoms held, in a cell of 1.35 nm² by 22.5 Å, with a dipole correction. Its k-mesh is 2×2 shifted for structures and 3×3 for energies, which are extrapolated from a Gaussian smearing of 0.2 eV. Each energy had a search for lower electronic states. rev-vdW-DF2's also tested for a magnet, and the other methods have spin only where it found one. Free molecules and solids were relaxed in rev-vdW-DF2 too, in cells and meshes of their own, and each method has one cutoff for them and the slab. Atoms count as bonded within 1.22 times the sum of their covalent radii plus 0.1 Å, and hollows of different stacking aren't told apart. Wavenumbers are with the slab held still, so by the reduced mass the stretch of a bond to one of its atoms is too low, by up to about half where that atom is much the lighter.", "search": "The learned potential PET-MAD relaxed 112 starts, which were made by docking it at random sites. It then tried 96 changes to the lowest. Another learned potential relaxed 144 more starts. DFT relaxed 5 of the proposed structures.", "known_errors": ["Against 9 binding energies of H, O and small molecules on Ru, Rh and Ir, derived from measurements, the mean absolute error was 0.33 eV (29% of the mean size) in rev-vdW-DF2, 0.49 (43%) in r²SCAN+rVV10, 0.33 (29%) in optB88-vdW and 0.29 (25%) in RPBE. In rev-vdW-DF2, all of them were too strong. RPBE's error is mostly that of NH₃ and two alkanes, which it binds too weakly or not at all. In rev-vdW-DF2, 7 differences between them of over 0.2 eV (0.61 on average) were 25% off, and 100% had the right sign. So rev-vdW-DF2 missed our pass mark (0.2 eV and 25%, with differences under 50% off and 85% right in sign). Trends between faces are barely tested. No measured case had a halogen, a precursor or a large ligand, or was on Mo or a compound.", "A random 75 early fragments were searched again, about three times as hard and from another seed. In rev-vdW-DF2 that found a state over 0.1 eV lower (3% of a mean formation energy) in 6 of them, by at most 0.8 eV. The larger ones among them had had about 50 to 65 starts on PET-MAD, where later ones have 112."], "first_starts_that_became_something_else_on_PET-MAD": {"CNCCHO*": 2}, "formation_energy_eV": {"reaction": "3 CH4(g) + NH3(g) + H2O(g) → CHC(O)NC* + 8 H2(g)", "rev-vdW-DF2": 3.77, "r²SCAN+rVV10": 4.18, "optB88-vdW": 3.88, "RPBE": 5.66, "range": "1.89 eV, 43% of their mean size (0.41 eV without RPBE)", "signs": "agree"}, "in_rev-vdW-DF2": {"bonded": "C to 4 Ru; N to 2 Ru; C to 1 Ru; C to 2 Ru; O to 1 Ru", "bonds_to_the_slab_Å": {"C1–Ru(s)": [2.11, 2.13, 2.18, 2.21], "N2–Ru(s)": [2.19, 2.2], "C3–Ru(s)": [2.53], "C4–Ru(s)": [2.05, 2.16], "O6–Ru(s)": [2.15]}, "own_bonds_Å": {"C1–N2": 1.4, "N2–C3": 1.43, "C3–C4": 1.49, "C4–H5": 1.11, "C3–O6": 1.28}, "bader_charge_e": -1.46, "bader_charges_e": {"C1": -0.13, "N2": -0.99, "C3": 1.06, "C4": -0.36, "H5": 0.06, "O6": -1.1}, "work_function_eV": {"clean": 4.87, "with_it": 4.88}, "d_band_centre_of_the_bonded_atoms_when_clean_eV": -1.44, "largest_move_of_a_slab_atom_Å": 0.16, "wavenumbers_cm-1": "175 219 253 307 361 380 419 440 485 583 618 659 808 1004 1061 1090 1340 2909", "poses_and_their_eV_above_it_on_the_structures_mesh": [["C to 4 Ru; N to 2 Ru; C to 1 Ru; C to 2 Ru; O to 1 Ru", 0.0], ["C to 3 Ru (×2); N to 2 Ru", 0.09], ["C to 4 Ru; N to 2 Ru; C to 1 Ru; C to 2 Ru; O to 1 Ru", 0.26], ["C to 3 Ru (×2); N to 1 Ru; C to 1 Ru; O to 1 Ru", 0.28], ["C to 3 Ru; N to 1 Ru; C to 2 Ru; O to 2 Ru", 0.35]], "structure_Å": "C1 0.00 0.00 0.07; N2 -1.05 -0.80 0.53; C3 -0.71 -2.13 0.92; C4 0.73 -2.47 1.08; H5 0.99 -2.76 2.12; O6 -1.68 -2.93 1.20; Ru(s) -0.74 1.27 -1.47; Ru(s) -0.47 -1.44 -1.49; Ru(s) 1.48 1.49 -0.11; Ru(s) 1.84 -1.20 -0.11; Ru(s) -2.82 -0.36 -0.67; Ru(s) 1.97 -3.81 -0.08; Ru(s) -2.58 -3.09 -0.74"}, "run_times": ["a search for a fragment's poses with the learned potential PET-MAD (86 atoms): 816 s on 16 vCPUs (AMD EPYC).", "relaxations with a learned potential, and not DFT (86 atoms): 27 s on one shared H100.", "rev-vdW-DF2 relaxation of a slab, 6 runs (80 to 86 atoms): 45 to 185 s each on 16 vCPUs (AMD EPYC, Intel Xeon).", "rev-vdW-DF2 single point on a slab, with a search for lower electronic states, 4 runs (80 to 86 atoms): 29 to 1,114 s each on 16 vCPUs (AMD EPYC, Intel Xeon).", "r²SCAN+rVV10 single point on a slab, with a search for lower electronic states, 2 runs (80 to 86 atoms): 156 to 482 s each on 16 vCPUs (AMD EPYC, Intel Xeon).", "optB88-vdW single point on a slab, with a search for lower electronic states, 2 runs (80 to 86 atoms): 54 to 78 s each on 16 vCPUs (AMD EPYC).", "RPBE single point on a slab, with a search for lower electronic states, 2 runs (80 to 86 atoms): 37 to 61 s each on 16 vCPUs (AMD EPYC).", "rev-vdW-DF2 force constants of an adsorbate by finite differences in the DFT code (86 atoms): 959 s on 16 vCPUs (AMD EPYC)."]}